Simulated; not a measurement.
{"formula": "Tl2Ni3PtSe6", "space_group": "P-3m1", "property": "effective masses", "method": {"name": "r²SCAN without spin–orbit coupling or phonons, as the bare bands' conductivity masses, averaged over each edge's carriers at 300 K", "program": "The DFT code and BoltzTraP2 26.3.1", "known_error": "We have no test on the edges of a gap that may lie between d levels, whose masses depend strongly on the functional."}, "notes": ["A carrier's mass is the harmonic mean over directions.", "The distance to the next band is the least at one k-point, among the states within 0.1 eV of the edge.", "Spin–orbit coupling on its heavy atoms can change the masses markedly.", "Coordinates of k are in the reciprocal axes of the conventional cell."], "caution": "Some of these results are doubtful; see the notes after them.", "structure": {"cell": {"a": 7.205, "c": 5.998}, "sites": [["Tl", "2d", "1/3", "2/3", 0.3372], ["Ni", "3e", 0.5, 0, 0], ["Pt", "1a", 0, 0, 0], ["Se", "6i", 0.1767, 0.8233, 0.8019]], "relaxed_in": "r²SCAN", "starting_structure": "a calculated one from the Open Quantum Materials Database"}, "values": {"electron_mass_mₑ": 0.45, "electron_masses_by_direction_mₑ": {"in the ab plane": 0.35, "along c": 0.99}, "electron_density_of_states_mass_mₑ": 0.76, "effective_density_of_conduction_states_at_300_K_per_cm3": 1.7e+19, "conduction_bottom_at": "H", "distance_to_the_next_conduction_band_eV": 0.89, "hole_mass_mₑ": 0.61, "hole_masses_by_direction_mₑ": {"in the ab plane": 1.2, "along c": 0.31}, "hole_density_of_states_mass_mₑ": 2.2, "effective_density_of_valence_states_at_300_K_per_cm3": 8.1e+19, "valence_top_at": "near k = (0, 0, 0.34)", "distance_to_the_next_valence_band_eV": 0.41}, "ground_state": {"method": "r²SCAN", "program": "dft", "energy_above_hull_meV_per_atom": 11, "magnetic_order": "none"}, "notes_on_the_results": {"notes": ["The gap of these bands, 0.15 eV, is well under HSE06's with spin–orbit coupling, 0.87, but HSE06 can overstate the gaps of such compounds, so either may be the nearer.", "The remaining notes are on the crystal's structure and ground state.", "Without spin–orbit coupling, a narrow gap in r²SCAN of a compound of Sb, Te, Hg or Tl can be too wide as well as too narrow."]}, "run_times": {"this_property": ["r²SCAN single point with band energies, 2 runs (12 atoms, 150 k-points): 17 s (bands at 31 k-points) and 22 s (bands at 1 k-point) on 4 vCPUs (Intel Xeon).", "r²SCAN single point with band energies, 5 runs (12 atoms, 150 k-points): from 14 s (bands at 256 k-points) to 33 s (bands at 320 k-points) on 16 vCPUs (Intel Xeon), summing to 2.0 min.", "BoltzTraP2, band interpolation and Boltzmann transport (12 atoms, 3 bands, 726 irreducible k-points): 22 s on 4 vCPUs (AMD EPYC).", "Together these used 36 vCPU-minutes."]}}